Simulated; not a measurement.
{"formula": "V2RhIr", "space_group": "P4/mmm", "property": "Bader charges", "method": {"name": "r²SCAN, with Bader's analysis of the density", "program": "our DFT code", "known_error": "In our tests on over 100 crystals, our DFT code's and VASP's mean charges of an element differed by 0.01 e in the median, and by about 0.3 e at most, in perchlorates, where our DFT code's match a calculation with all the electrons."}, "notes": ["A Bader charge is not an oxidation state: in a salt it's usually smaller, and in an alloy it also counts how the atoms share the space.", "Our own script averages the atoms' charges, and gives any maximum of the density on a bond between two like atoms of a non-metal or metalloid to those atoms.", "Electrons between the atoms, as in an electride, count as an atom's unless the density has a maximum there.", "The values leave out spin–orbit coupling."], "caution": "The crystal's structure or ground state is in some doubt; see the notes after the results.", "structure": {"cell": {"a": 3.872, "c": 3.623}, "sites": [["V", "2e", 0, 0.5, 0.5], ["Rh", "1a", 0, 0, 0], ["Ir", "1c", 0.5, 0.5, 0]], "relaxed_in": "r²SCAN", "starting_structure": "a calculated one from the Alexandria database"}, "values": {"mean_charges_e": {"V": 1.12, "Rh": -0.89, "Ir": -1.36}, "mean_basin_volumes_Å3": {"V": 9.5, "Rh": 16.4, "Ir": 19.0}}, "ground_state": {"method": "r²SCAN", "program": "our DFT code", "energy_above_hull_meV_per_atom": 41, "magnetic_order": "antiferromagnetic"}, "notes_on_the_results": {"notes": ["The remaining notes are on the crystal's structure and ground state.", "DFT often gives a metal weak moments that the real one lacks, so this one's may not be real.", "In its magnetic order, a distortion strains the crystal by up to 0.3%, which is averaged out in the structure that is given."]}, "run_times": {"this_property": ["Our DFT code, r²SCAN single point with Bader charges (16 atoms, 936 k-points, spin-polarised): 3.3 min on 16 vCPUs (Intel Xeon)."]}}